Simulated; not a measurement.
{"material": "amorphous As₃₀Se₇₀", "family": "selector and phase-change alloys", "design": {"base": "Se", "second": "As", "second_percent": 30, "third": null, "third_percent": 0, "fourth": null, "fourth_percent": 0}, "nominal_atomic_percent": {"As": 30.0, "Se": 70.0}, "method": "A learned potential (a NEP) cooled 6 melts of about 100 atoms (starting temperature 1200 K) at 0.7 K/ps, under 0.3 GPa, and another, PET-MAD, annealed them. r²SCAN+rVV10 then relaxed each glass's atoms and volume at 0 K. The melts were cooled under a load, which was chosen to bring six trial glasses near their measured densities. So fast a quench leaves more disorder than a real glass has, and the composition may really crystallise or unmix. VASP then calculated the cells in r²SCAN+rVV10 at one k-point, without spin. A cell counts as relaxed if no force is over 0.15 eV/Å. A learned potential proposes how the ions follow a strain or a field, and directions in which it slides are pinned. That can leave one cell's modulus a fifth too high. The moduli are Voigt's averages, an upper bound. Neighbours are counted within 0.4 Å of the sum of their covalent radii but not across four-membered rings, and their means are over the atoms. The mean bond length averages each kind of bond's median. The formation energy is from the elements' crystals and molecules, whose runs had their own cutoff and k-meshes, with no correction. The electrons' responses are plain r²SCAN's. The spectrum is of independent electrons on a finer mesh, with the empty bands raised by HSE06's shift. Tauc's line is fitted where α is 100,000 to 400,000 per cm. The index is at 1550 nm, from that spectrum alone. The index leaves out the defects' absorption, below the Tauc gap or under 0.25 eV in r²SCAN. A nearly gapless cell's index can be a fifth from the others'.", "check_against_measurements": {"summary": "Against measurements on chalcogenide films and glasses, this method's mean error, and its root-mean-square error in a change, were: density 3% low and 4% (32 cases, and 1 with no value); Young's modulus 14% low and 20% (32 cases); index 7% high and 11% (18 cases); dielectric constant κ 4% high and 24% (8 cases, and 2 with no value); Tauc gap 22% low and 29% (27 cases). Over amorphous materials of all sorts, they were 1% high and 2% for 50 bond lengths, and 1% high and 13% for 53 coordination numbers. Between like materials the Tauc gap did no better than predicting no change. There were too few cases to judge dielectric constant κ. No formation energy or thermal conductivity was compared.", "properties": {"density": {"bar": "met", "least_change_taken_as_resolved": "10%"}, "Young's modulus": {"bar": "missed, with an error in a change of 20%, against a bar of 13% and 44% for predicting no change", "least_change_taken_as_resolved": "22%"}, "refractive index": {"bar": "missed, with an error in a change of 11%, against a bar of 3.5% and 22% for predicting no change", "least_change_taken_as_resolved": "13%"}, "mean bond length": {"bar": "missed, with an error in a change of 2.7% among films, against a bar of 2% and 22% for predicting no change", "least_change_taken_as_resolved": "4%"}, "mean coordination number": {"bar": "missed, with an error in a change of 13% (15% among films), against a bar of 10% and 69% for predicting no change", "least_change_taken_as_resolved": "17%"}}, "failed": {"Tauc gap, between like materials": "an error in a change of 29%, against a bar of 9% and 24% for predicting no change"}}, "remarks": ["Tauc's line is fitted to the cells' mean r²SCAN spectrum of independent electrons, raised by that much, where α is 100,000 to 400,000 cm⁻¹."], "density_g_per_cm3": {"mean": 4.374, "standard_error": 0.022, "cells": 6}, "youngs_modulus_gpa": {"mean": 14.403, "standard_error": 0.449, "cells": 6}, "refractive_index": {"mean": 2.81, "standard_error": 0.012, "cells": 4}, "static_dielectric_constant": {"mean": 9.502, "standard_error": 0.069, "cells": 2}, "tauc_gap_ev": {"mean": 1.497, "standard_error": 0.033, "cells": 4}, "mean_coordination": {"mean": 2.3, "standard_error": 0.005, "cells": 6}, "mean_bond_length_angstrom": {"mean": 2.414, "standard_error": 0.0, "cells": 6}, "formation_energy_ev_per_atom": {"mean": -0.004, "standard_error": 0.001, "cells": 6}, "reuss_lower_bound_on_youngs_modulus_gpa": 12.361, "neighbours": {"As": {"As": {"number": 0.022, "median_distance_angstrom": 2.506}, "Se": {"number": 2.989, "median_distance_angstrom": 2.431}}, "Se": {"As": {"number": 1.281, "median_distance_angstrom": 2.431}, "Se": {"number": 0.714, "median_distance_angstrom": 2.352}}}, "spectrum": {"note": "Near and below the gap it includes the defect states that so fast a quench leaves.", "photon_energy_ev": [0.5, 1.0, 1.5, 2.0, 2.5, 3.0, 3.5, 4.0, 4.5], "epsilon_2": [0.0, 1.223, 0.517, 1.625, 4.733, 7.194, 9.013, 9.612, 9.33]}, "notes_on_the_results": {"remarks": ["Cell 3 gave no response to a field. Its gap in r²SCAN is under 0.25 eV, which is too narrow for a finite field.", "Cell 4 gave no response to a field. Its gap in r²SCAN is under 0.25 eV, which is too narrow for a finite field.", "HSE06's highest filled and lowest empty levels at Γ, which may be a defect's, lie 1.82, 1.34, 0.19, 0.19 eV apart in the cells. It puts the six levels on each side of the gap 0.51 eV further apart, on average, than r²SCAN does.", "The cells' own indices are 2.779, 2.809, 2.838, 2.815, and those cells' mean density is 4.368 g/cm³."]}, "run_times": ["melt and quench on a learned NEP in LAMMPS, and an anneal on PET-MAD-S 1.6, 6 runs (100 atoms): 1,373 to 1,477 s each on 4 vCPUs (AMD EPYC).", "r²SCAN+rVV10 relaxation in VASP, 6 runs (100 atoms): 608 to 2,382 s each on 16 vCPUs (AMD EPYC).", "r²SCAN response to a field in VASP, 2 runs (100 atoms): 1,577 to 2,388 s each on 16 vCPUs (AMD EPYC).", "r²SCAN+rVV10 force constants in VASP, 2 runs (100 atoms): 773 to 836 s each on 16 vCPUs (AMD EPYC).", "r²SCAN+rVV10 elastic constants in VASP, 6 runs (100 atoms): 658 to 1,492 s each on 16 vCPUs (AMD EPYC, Intel Xeon).", "HSE06 levels in VASP, 4 runs (100 atoms): 174 to 1,268 s each on 16 vCPUs (AMD EPYC, Intel Xeon).", "r²SCAN optical spectrum in VASP, 4 runs (100 atoms): 371 to 799 s each on 16 vCPUs (AMD EPYC, Intel Xeon).", "r²SCAN response to a field in VASP, with no result, 2 runs: 97 to 109 s each on 16 vCPUs (Intel Xeon)."]}